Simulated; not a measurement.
{"series": "dissociative adsorption, as the face changes (reaction: SiH₂Cl₂(g) → SiHCl₂* + H*; crystal: 4H-SiC; cover of the other sites: H; site: an atom of a step's edge and a top atom bonded to it)", "what_changes": "the face", "about": "These values are gathered from the members' own records, and the series may have further members that aren't given here. A pair of members is compared in the methods that have both. The methods disagree on it if two put it in opposite orders, each by more than any stated margin, and it's otherwise too close to tell if one is within that margin. Signs are counted likewise. A percentage is null where the mean size is within the margin. Agreement between methods doesn't show that they're right.", "quantities": [{"quantity": "the adsorption energy, in eV", "methods_and_checks": ["Plane-wave PAW DFT on slabs in the DFT code, with no zero-point terms. A learned potential proposed the structures, r²SCAN+rVV10 converged them, and any other method is a single point on those. This sort of step missed our check against measurements. Against 3 measured activation energies of hydrides' and HCl's sticking on Si(001) and Ge(001), with zero-point terms added and the lowest of our mechanisms for each, r²SCAN+rVV10 was off by 0.33 eV on average (98% of their mean size), and too low in each. On the same structures the error was 0.26 eV (77%) in HSE06-D3(BJ), 0.21 eV (62%) in rev-vdW-DF2, 0.19 eV (57%) in RPBE. An apparent activation energy of sticking is only a rough measure of the saddle's energy from the gas. RPBE has no dispersion term, so can put a state that dispersion binds, as it does a large adsorbed molecule, far too high. The methods' agreement is therefore also counted without it."], "members": [{"member": "(000-1) with bilayer steps, at an atom of a step's edge and a top atom bonded to it (bare Si and bare C)", "r²SCAN+rVV10": -0.46, "HSE06-D3(BJ)": -0.61, "rev-vdW-DF2": -0.43, "RPBE": 0.23, "ωB97M-V": -0.58}, {"member": "(0001) with bilayer steps, at an atom of a step's edge and a top atom bonded to it (bare C and bare Si)", "note": "Its reaction energy is for the product in which SiHCl₂ goes to the Si atom and H to the C atom, and its other values are for a path on which SiHCl₂ goes to the C atom and H to the Si atom.", "r²SCAN+rVV10": -0.66, "HSE06-D3(BJ)": -0.83, "rev-vdW-DF2": -0.61, "RPBE": 0.13, "ωB97M-V": -0.78}], "agreement": {"margin": 0.03, "all methods but RPBE": {"on_each_member's_sign": {"agree": 2, "disagree": 0}, "on_each_pair's_order": {"agree": 1, "disagree": 0}}, "all methods": {"on_each_member's_sign": {"agree": 0, "disagree": 2}, "on_each_pair's_order": {"agree": 1, "disagree": 0}}, "HSE06-D3(BJ) against r²SCAN+rVV10": {"on_each_member's_sign": {"agree": 2, "disagree": 0}, "on_each_pair's_order": {"agree": 1, "disagree": 0}, "mean_difference": -0.16, "mean_absolute_difference_as_percent_of_the_mean_size": 28.6, "mean_absolute_difference_in_changes_between_members_as_percent_of_their_mean_size": 10.0}, "rev-vdW-DF2 against r²SCAN+rVV10": {"on_each_member's_sign": {"agree": 2, "disagree": 0}, "on_each_pair's_order": {"agree": 1, "disagree": 0}, "mean_difference": 0.04, "mean_absolute_difference_as_percent_of_the_mean_size": 7.1, "mean_absolute_difference_in_changes_between_members_as_percent_of_their_mean_size": 10.0}, "ωB97M-V against r²SCAN+rVV10": {"on_each_member's_sign": {"agree": 2, "disagree": 0}, "on_each_pair's_order": {"agree": 1, "disagree": 0}, "mean_difference": -0.12, "mean_absolute_difference_as_percent_of_the_mean_size": 21.4, "mean_absolute_difference_in_changes_between_members_as_percent_of_their_mean_size": 0.0}, "RPBE against r²SCAN+rVV10": {"on_each_member's_sign": {"agree": 0, "disagree": 2}, "on_each_pair's_order": {"agree": 1, "disagree": 0}, "mean_difference": 0.74, "mean_absolute_difference_as_percent_of_the_mean_size": 132.1, "mean_absolute_difference_in_changes_between_members_as_percent_of_their_mean_size": 50.0}}}, {"quantity": "the reaction energy, in eV", "methods_and_checks": ["Plane-wave PAW DFT on slabs in the DFT code, with no zero-point terms. A learned potential proposed the structures, r²SCAN+rVV10 converged them, and any other method is a single point on those. This sort of step missed our check against measurements. Against 3 measured activation energies of hydrides' and HCl's sticking on Si(001) and Ge(001), with zero-point terms added and the lowest of our mechanisms for each, r²SCAN+rVV10 was off by 0.33 eV on average (98% of their mean size), and too low in each. On the same structures the error was 0.26 eV (77%) in HSE06-D3(BJ), 0.21 eV (62%) in rev-vdW-DF2, 0.19 eV (57%) in RPBE. An apparent activation energy of sticking is only a rough measure of the saddle's energy from the gas. RPBE has no dispersion term, so can put a state that dispersion binds, as it does a large adsorbed molecule, far too high. The methods' agreement is therefore also counted without it."], "members": [{"member": "(000-1) with bilayer steps, at an atom of a step's edge and a top atom bonded to it (bare Si and bare C)", "r²SCAN+rVV10": -3.3, "HSE06-D3(BJ)": -3.56, "rev-vdW-DF2": -3.13, "RPBE": -2.26, "ωB97M-V": -3.48}, {"member": "(0001) with bilayer steps, at an atom of a step's edge and a top atom bonded to it (bare C and bare Si)", "note": "Its reaction energy is for the product in which SiHCl₂ goes to the Si atom and H to the C atom, and its other values are for a path on which SiHCl₂ goes to the C atom and H to the Si atom.", "r²SCAN+rVV10": -2.96, "HSE06-D3(BJ)": -3.23, "rev-vdW-DF2": -2.84, "RPBE": -2.17, "ωB97M-V": -3.03}], "agreement": {"margin": 0.03, "all methods but RPBE": {"on_each_member's_sign": {"agree": 2, "disagree": 0}, "on_each_pair's_order": {"agree": 1, "disagree": 0}}, "all methods": {"on_each_member's_sign": {"agree": 2, "disagree": 0}, "on_each_pair's_order": {"agree": 1, "disagree": 0}}, "HSE06-D3(BJ) against r²SCAN+rVV10": {"on_each_member's_sign": {"agree": 2, "disagree": 0}, "on_each_pair's_order": {"agree": 1, "disagree": 0}, "mean_difference": -0.265, "mean_absolute_difference_as_percent_of_the_mean_size": 8.5, "mean_absolute_difference_in_changes_between_members_as_percent_of_their_mean_size": 2.9}, "rev-vdW-DF2 against r²SCAN+rVV10": {"on_each_member's_sign": {"agree": 2, "disagree": 0}, "on_each_pair's_order": {"agree": 1, "disagree": 0}, "mean_difference": 0.145, "mean_absolute_difference_as_percent_of_the_mean_size": 4.6, "mean_absolute_difference_in_changes_between_members_as_percent_of_their_mean_size": 14.7}, "ωB97M-V against r²SCAN+rVV10": {"on_each_member's_sign": {"agree": 2, "disagree": 0}, "on_each_pair's_order": {"agree": 1, "disagree": 0}, "mean_difference": -0.125, "mean_absolute_difference_as_percent_of_the_mean_size": 4.0, "mean_absolute_difference_in_changes_between_members_as_percent_of_their_mean_size": 32.4}, "RPBE against r²SCAN+rVV10": {"on_each_member's_sign": {"agree": 2, "disagree": 0}, "on_each_pair's_order": {"agree": 1, "disagree": 0}, "mean_difference": 0.915, "mean_absolute_difference_as_percent_of_the_mean_size": 29.2, "mean_absolute_difference_in_changes_between_members_as_percent_of_their_mean_size": 73.5}}}]}